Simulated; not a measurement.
{"formula": "Ca4Al2Si2O11", "space_group": "C2", "property": "vacancy", "of": {"defect": "Al vacancy", "charge": 0}, "method": {"name": "r²SCAN supercell, relaxed in a fixed cell", "program": "dft", "known_error": "In 25 pure metals the vacancy's energy was 0.3 eV from the measured one on average and up to 1.1 eV off, and five vacancies other than O's in compounds with a gap were 0.2 to 1.1 eV too low; no alloy or metallic compound was checked, and of magnetic compounds only two oxides, whose O vacancies were 0.3 and 0.9 eV too high."}, "notes": ["It is in a supercell of 76 atoms that repeats every 10.4 Å.", "In the compound the chemical potential of Al is at most its element's, and wherever it is lower, the vacancy costs less by as much.", "Only the neutral defect was calculated, though in a crystal with a gap a charged one may cost less.", "The remaining notes are on the crystal's structure and ground state.", "The gap in r²SCAN is typically 20 to 30% too narrow, by our tests."], "caution": "Some of these results are doubtful; see the notes after them.", "structure": {"cell": {"a": 9.146, "b": 5.206, "c": 9.125, "beta": 109.52}, "sites": [["Ca", "2a", 0, 0, 0], ["Ca", "2b", 0, 0.5685, 0.5], ["Ca", "4c", 0.2382, 0.5061, 0.2215], ["Al", "4c", 0.1277, 0.507, 0.8793], ["Si", "4c", 0.1095, 0.0157, 0.3389], ["O", "2a", 0, 0.5334, 0], ["O", "4c", 0.0163, 0.7931, 0.7535], ["O", "4c", 0.0203, 0.2893, 0.2812], ["O", "4c", 0.1662, 0.9541, 0.5193], ["O", "4c", 0.2249, 0.2251, 0.9906], ["O", "4c", 0.2483, 0.9957, 0.2622]], "relaxed_in": "r²SCAN", "starting_structure": "a calculated one from the Materials Cloud three-dimensional crystals database, as copied in the data set Massive Atomic Diversity"}, "values": {"formation_energy_with_its_atom_put_in_its_element_eV": 11.53, "the_same_with_no_atom_moved_eV": 14.32, "element_as": "fcc Al (space group Fm-3m)", "change_of_net_moment_muB": 1.0}, "ground_state": {"method": "r²SCAN", "program": "dft", "energy_above_hull_meV_per_atom": 34, "magnetic_order": "none"}, "notes_on_the_results": {"notes": ["Relaxing moves the nearest atoms: 6 O by between 0.41 Å inwards and 0.39 Å outwards. That counts only the distance from the site, and the whole move is up to 1.18 Å. The distances that shorten by 0.4 Å or more, to under 3.6 Å, are 1 Ca–O from 2.84 to 2.43 Å, 1 O–O from 2.63 to 1.34 Å, 1 Ca–O from 4.54 to 3.38 Å, 1 Al–O from 4.22 to 3.20 Å, 1 O–O from 3.88 to 3.01 Å, 1 O–O from 3.84 to 3.39 Å and 3 more, which may include new bonds.", "The crystal's gap in r²SCAN is 5.57 eV, and the vacancy leaves 1.0 empty states in it, about 0.9 eV above the valence band, and 1.0 empty states in it, about 5.3 eV above the valence band. Further empty levels lie down to about 0.1 eV under the conduction band.", "Many real oxides, nitrides and halides trap a hole on one or two anions beside a cation's vacancy, and a functional without exact exchange tends to spread it. So such a vacancy's empty levels may lie much deeper in the gap, and nothing here shows that it is a shallow acceptor.", "A learned potential (PET-OMat) gave DFT its first guess. It also pushed the atoms around this vacancy to look for other minima, and the lowest that it reached in that way led DFT to a higher form. Eight further starting structures for DFT had a new bond between two of the vacancy's anions, or one anion moved into the empty site. One of the first kind gave the lowest form. Also relaxed: the same site from a pushed guess, 0.04 eV higher (its largest move is O's 0.86 Å and its shortest new contact is O–O at 1.35 Å); the same site from a starting structure with bonded anions, 0.14 eV higher (its largest move is O's 0.84 Å and its shortest new contact is O–O at 1.34 Å); the same site from its first guess, 0.67 eV higher (its largest move is O's 0.41 Å and its shortest new contact is Ca–O at 2.37 Å); the same site from a starting structure with an anion in the empty site, 0.86 eV higher; the same site from a starting structure with an anion in the empty site, 0.98 eV higher; the same site from a starting structure with an anion in the empty site, 1.06 eV higher."]}, "run_times": {"this_property": ["The learned potential PET-OMat, relaxations of a supercell with a vacancy (75 atoms, 1 defect position): 2.5 min on 16 vCPUs (Intel Xeon).", "r²SCAN relaxation in a fixed cell, 23 runs (9 k-points): from 20 s (76 atoms, 6 steps) to 3.3 min (75 atoms, spin-polarised, 10 steps) on 16 vCPUs, summing to 26 min.", "r²SCAN single point, 35 runs (75 atoms, spin-polarised): from 17 s (9 k-points) to 2.6 min (3×3×3 k-mesh) on 16 vCPUs, summing to 30 min.", "r²SCAN single point, 2 runs (19 atoms): 14 s (36 k-points) and 24 s (108 k-points) on 4 vCPUs (Intel Xeon 6975P-C).", "Together these used 16 vCPU-hours.", "Its runs, timed or not, include those on the perfect crystal, but not any shared ones behind its element's energy."]}}